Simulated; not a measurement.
{"formula": "NiCu3", "space_group": "Pmmm", "property": "surface energy and work function", "of": {"face": "(0 1 2)", "termination": "NiCu3, with NiCu3 at 2.05 Å beneath it as cut"}, "method": {"name": "r²SCAN on a slab", "program": "dft", "known_error": "In our r²SCAN tests, work functions were 0.2 eV too low on average and up to 0.7 (37 faces of 16 crystals), and five elements' mean surface energies within 21% of measurement; compounds' are untested."}, "notes": ["The slab has no spin, so any moment that Ni would take up at the face is left out.", "The surface stress is rough: in our test on one face of a metal, it went from 0.8 to 1.9 N/m with the mesh and the thickness.", "The cut breaks 27.6 Cu–Cu (2.48 to 2.55 Å) and 27.6 Ni–Cu (2.49 to 2.52 Å) bonds per nm², for the two new faces together.", "The slab is bare and stoichiometric. A learned potential (PET-OMat) chose its cut and starting positions, from which r²SCAN relaxed it. A reconstruction may have been missed, and no other thickness was tried."], "structure": {"cell": {"a": 2.513, "b": 3.518, "c": 5.034}, "sites": [["Ni", "1a", 0, 0, 0], ["Cu", "1c", 0, 0, 0.5], ["Cu", "2t", 0.5, 0.5, 0.2463]], "relaxed_in": "r²SCAN", "starting_structure": "a calculated one from the Alexandria database", "slab": {"atoms": 28, "thickness_A": 14.3, "surface_cell": {"a": 2.51, "b": 8.65, "gamma": 90.0}}}, "values": {"surface_energy_J_per_m2": 1.75, "work_function_eV": 4.94, "tensile_surface_stress_averaged_over_directions_N_per_m": 2.1, "outer_atoms_move_out_from_slab_middle_A": {"Cu": -0.01, "Ni": -0.06}}, "ground_state": {"method": "r²SCAN", "program": "dft", "energy_above_hull_meV_per_atom": 29, "magnetic_order": "none"}, "run_times": {"this_property": ["The learned potential PET-OMat, first guess at the structure, which DFT may not use (4 atoms): 13 s on 4 vCPUs (AMD EPYC).", "The learned potential PET-OMat, screening and relaxations of candidate slabs, 4 runs (at most 112 atoms): from 18 s (1 face) to 2.3 min (12 faces) on 16 vCPUs, summing to 3.7 min.", "r²SCAN relaxation in a fixed cell, 4 runs (cell with vacuum, 4 steps): from 12 s (12 atoms, 165 k-points) to 28 s (28 atoms, 75 k-points) on 16 vCPUs (AMD EPYC), summing to 87 s.", "r²SCAN single point, 4 runs: from 11 s (8 atoms, 2,288 k-points) to 35 s (28 atoms, 154 k-points, cell with vacuum) on 16 vCPUs (AMD EPYC), summing to 1.7 min.", "r²SCAN single point, 4 runs: from 20 s (4 atoms, 4,576 k-points) to 70 s (12 atoms, 352 k-points, cell with vacuum) on 4 vCPUs (AMD EPYC), summing to 2.7 min.", "Together these used 2.0 vCPU-hours.", "These runs were for 4 cuts of its faces together."]}}